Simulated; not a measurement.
{"material": "amorphous Zn₇₁Sn₂₉ oxide", "family": "amorphous oxide semiconductors", "design": {"base": "Zn", "second": "Sn", "second_percent": 29, "third": null, "third_percent": 0, "fourth": null, "fourth_percent": 0}, "nominal_atomic_percent": {"O": 56.33, "Sn": 12.66, "Zn": 31.0}, "method": "One cell of this glass, which learned potentials quenched from the melt and DFT then relaxed. One cell's values scatter about the glass's. Springs kept the hot anions from pairing. So fast a quench leaves more disorder than a real glass has, and the composition may really crystallise or unmix. VASP then calculated the cells in r²SCAN+rVV10 at one k-point, without spin. A cell counts as relaxed if no force is over 0.15 eV/Å. A learned potential proposes how the ions follow a strain or a field, and directions in which it slides are pinned. That can leave one cell's modulus a fifth too high. The moduli are Voigt's averages, an upper bound. Neighbours are counted within 1.32 times the cation's usual distance to its three nearest anions, and their means are over the cations. The mean bond length averages each kind of bond's median. The formation energy is from the elements' crystals and molecules, whose runs had their own cutoff and k-meshes, with no correction. The electrons' responses are plain r²SCAN's. ε∞ is from our DFT code, by perturbation theory on a 3×3×3 mesh, with the cells as VASP had relaxed them. The ions' part of κ is VASP's, with Born charges from a finite field at one k-point. The spectrum is VASP's, of independent electrons on a 3×3×3 mesh, with the empty bands raised by HSE06's shift. Tauc's line is fitted where α is 30,000 to 200,000 per cm, and no gap is given where it ends well below the cells' lowest transitions. The index is at 633 nm, from our DFT code's ε∞, with that spectrum's dispersion.", "check_against_measurements": {"summary": "Against measurements on dense films and bulk glasses of oxides and oxynitrides, this method's mean error, and its root-mean-square error in a change, were: density 1% low and 5% (45 cases); Young's modulus 18% low and 21% (29 cases); index 1% high and 3% (34 cases); dielectric constant κ 3% low and 37% (76 cases); Tauc gap 13% low and 23% (31 cases, and 1 with no value). Over amorphous materials of all sorts, they were 1% high and 2% for 50 bond lengths, and 1% high and 13% for 53 coordination numbers. No formation energy or thermal conductivity was compared. Those cases had ε∞ from VASP's finite field at one k-point, so the index and κ with our DFT code's ε∞ haven't been compared with measurements.", "properties": {"density": {"bar": "met", "least_change_taken_as_resolved": "12%"}, "Young's modulus": {"bar": "missed, with an error in a change of 21% (23% among films), against a bar of 11% and 64% for predicting no change", "least_change_taken_as_resolved": "26%"}, "refractive index": {"bar": "missed, with an error in a change of 4.1% among films, against a bar of 3.5% and 19% for predicting no change", "least_change_taken_as_resolved": "7%"}, "dielectric constant κ": {"bar": "missed, with an error in a change of 37% (45% among films), against a bar of 15% and 90% for predicting no change", "least_change_taken_as_resolved": "57%"}, "mean bond length": {"bar": "missed, with an error in a change of 2.7% among films, against a bar of 2% and 22% for predicting no change", "least_change_taken_as_resolved": "4%"}, "mean coordination number": {"bar": "missed, with an error in a change of 13% (15% among films), against a bar of 10% and 69% for predicting no change", "least_change_taken_as_resolved": "17%"}}}, "atoms_in_the_cell": {"O": 57, "Sn": 13, "Zn": 31}, "density_g_per_cm3": 6.095, "youngs_modulus_gpa": 103.291, "mean_coordination": 4.727, "mean_bond_length_angstrom": 2.025, "formation_energy_ev_per_atom": -1.619, "static_dielectric_constant": 14.938, "refractive_index": 2.172, "bulk_modulus_gpa": 97.98, "shear_modulus_gpa": 38.998, "electronic_dielectric_constant": 4.405, "hse06_gap_between_levels_at_gamma_ev": 2.059, "failures": [], "structure_from_the_learned_potential": {"cubic_cell_side_angstrom": 10.72, "positions_angstrom": {"O": [[4.455, 8.867, 8.14], [9.021, 2.64, 0.487], [0.439, 4.148, 9.185], [10.44, 6.539, 10.025], [3.801, 2.761, 4.195], [2.048, 0.947, 4.898], [10.653, 6.526, 2.837], [6.334, 1.808, 9.411], [3.135, 8.788, 5.086], [3.615, 5.36, 3.18], [6.369, 9.45, 9.919], [3.655, 0.721, 7.723], [1.15, 1.715, 9.741], [0.955, 9.073, 1.443], [2.353, 5.248, 0.787], [8.546, 8.828, 2.386], [6.937, 2.276, 4.717], [3.783, 0.12, 10.357], [0.72, 1.137, 2.138], [10.137, 5.689, 6.595], [9.428, 10.392, 0.281], [2.439, 6.282, 7.948], [2.066, 3.192, 6.826], [7.12, 7.141, 7.484], [4.796, 3.391, 6.676], [10.173, 2.617, 5.818], [8.4, 10.493, 5.562], [8.99, 1.02, 2.935], [7.658, 7.586, 0.195], [6.285, 5.476, 4.103], [5.58, 8.486, 2.727], [7.531, 4.149, 6.824], [0.667, 0.013, 7.005], [8.574, 7.561, 5.158], [9.054, 9.08, 8.177], [8.074, 4.722, 9.307], [1.441, 5.812, 4.805], [3.551, 3.717, 9.447], [6.178, 8.542, 5.385], [9.321, 1.853, 8.288], [6.353, 0.398, 1.536], [5.507, 5.6, 1.211], [8.99, 3.974, 3.503], [0.348, 3.958, 1.183], [6.504, 10.448, 7.375], [1.473, 9.166, 9.257], [4.367, 5.952, 6.156], [8.438, 5.319, 1.252], [0.062, 9.228, 4.056], [3.082, 7.827, 0.171], [4.781, 0.352, 5.203], [1.12, 3.426, 3.499], [0.868, 8.05, 6.319], [3.22, 2.621, 1.352], [6.304, 3.029, 1.936], [3.408, 0.062, 2.454], [5.099, 5.992, 9.191]], "Sn": [[8.443, 3.393, 5.305], [10.051, 2.635, 2.373], [1.956, 3.436, 10.539], [9.666, 4.643, 10.535], [10.474, 7.065, 4.881], [3.555, 1.894, 6.082], [3.971, 4.83, 7.874], [1.407, 9.834, 5.362], [10.142, 10.113, 2.211], [5.268, 0.102, 8.932], [2.418, 1.766, 3.08], [7.791, 8.916, 6.667], [1.609, 5.315, 2.712]], "Zn": [[0.556, 5.899, 8.215], [4.708, 4.407, 4.81], [9.928, 1.197, 10.029], [6.607, 9.149, 1.155], [5.905, 7.769, 8.94], [4.568, 3.984, 1.914], [7.038, 1.435, 3.002], [8.42, 9.11, 9.978], [7.594, 2.902, 8.4], [7.135, 1.987, 0.426], [0.472, 2.605, 7.885], [7.371, 8.552, 3.833], [0.981, 7.769, 0.063], [0.935, 3.952, 5.458], [2.691, 6.955, 5.939], [4.424, 9.724, 3.729], [3.969, 6.135, 0.128], [4.629, 9.432, 6.342], [6.221, 6.549, 5.771], [2.976, 7.967, 8.911], [9.617, 0.785, 6.639], [5.097, 6.645, 2.849], [9.063, 7.115, 1.587], [0.169, 9.021, 7.946], [6.629, 0.736, 5.748], [2.773, 9.593, 0.962], [6.89, 5.803, 10.554], [8.453, 5.722, 7.593], [2.214, 0.261, 9.013], [4.585, 1.062, 1.132], [7.26, 4.606, 2.612]]}}, "structure_relaxed_by_dft": {"cubic_cell_side_angstrom": 10.688, "positions_angstrom": {"O": [[4.443, 8.835, 8.112], [8.994, 2.629, 0.485], [0.439, 4.128, 9.138], [10.41, 6.522, 9.957], [3.806, 2.747, 4.173], [2.032, 0.952, 4.888], [10.615, 6.505, 2.812], [6.298, 1.813, 9.392], [3.118, 8.761, 5.069], [3.603, 5.341, 3.163], [6.34, 9.439, 9.899], [3.625, 0.705, 7.69], [1.129, 1.704, 9.702], [0.95, 9.029, 1.451], [2.339, 5.24, 0.761], [8.514, 8.804, 2.382], [6.946, 2.306, 4.727], [3.763, 0.127, 10.328], [0.713, 1.133, 2.119], [10.099, 5.636, 6.529], [9.395, 10.357, 0.28], [2.441, 6.245, 7.92], [2.09, 3.212, 6.808], [7.108, 7.131, 7.487], [4.825, 3.344, 6.671], [10.153, 2.63, 5.811], [8.372, 10.448, 5.517], [8.966, 1.022, 2.943], [7.62, 7.547, 0.186], [6.286, 5.458, 4.098], [5.558, 8.459, 2.725], [7.469, 4.195, 6.798], [0.658, 0.038, 7.007], [8.547, 7.538, 5.146], [9.018, 9.066, 8.156], [8.052, 4.698, 9.27], [1.45, 5.827, 4.774], [3.552, 3.67, 9.413], [6.146, 8.497, 5.382], [9.256, 1.849, 8.248], [6.338, 0.386, 1.557], [5.503, 5.58, 1.223], [8.985, 3.997, 3.492], [0.351, 3.945, 1.174], [6.492, 10.435, 7.361], [1.476, 9.118, 9.24], [4.365, 5.904, 6.133], [8.426, 5.3, 1.239], [0.07, 9.202, 4.048], [3.091, 7.804, 0.181], [4.779, 0.353, 5.183], [1.124, 3.423, 3.49], [0.846, 8.028, 6.319], [3.203, 2.615, 1.343], [6.283, 3.007, 1.936], [3.387, 0.066, 2.447], [5.097, 5.95, 9.166]], "Sn": [[8.438, 3.458, 5.304], [10.017, 2.633, 2.364], [1.95, 3.415, 10.499], [9.646, 4.63, 10.491], [10.445, 7.058, 4.849], [3.551, 1.884, 6.058], [3.963, 4.787, 7.844], [1.4, 9.813, 5.369], [10.11, 10.087, 2.208], [5.24, 0.11, 8.904], [2.404, 1.763, 3.068], [7.758, 8.898, 6.648], [1.607, 5.305, 2.689]], "Zn": [[0.559, 5.873, 8.162], [4.742, 4.364, 4.799], [9.879, 1.186, 9.977], [6.573, 9.105, 1.151], [5.884, 7.745, 8.936], [4.559, 3.962, 1.916], [7.009, 1.431, 3.026], [8.388, 9.071, 9.954], [7.532, 2.908, 8.359], [7.126, 1.95, 0.432], [0.464, 2.584, 7.836], [7.336, 8.523, 3.825], [0.975, 7.734, 0.064], [0.942, 3.979, 5.452], [2.705, 6.934, 5.92], [4.42, 9.709, 3.709], [3.967, 6.109, 0.133], [4.608, 9.401, 6.318], [6.219, 6.505, 5.787], [2.976, 7.921, 8.886], [9.569, 0.797, 6.592], [5.07, 6.628, 2.855], [9.029, 7.095, 1.593], [0.158, 8.997, 7.944], [6.618, 0.775, 5.754], [2.76, 9.569, 0.95], [6.859, 5.759, 10.509], [8.443, 5.727, 7.591], [2.191, 0.251, 8.991], [4.577, 1.059, 1.133], [7.238, 4.599, 2.589]]}}, "run_times": ["r²SCAN response to a field in our DFT code, 4 runs (101 to 103 atoms): 29 to 37 s each on one H100."]}